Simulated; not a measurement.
{"formula": "CaB3O4(OH)3·H2O", "space_group": "P2_1/c", "property": "refractive index and optical absorption", "method": {"name": "r²SCAN by independent particles, moved to HSE06's gap, without excitons, local fields, phonons or spin–orbit coupling", "program": "dft", "known_error": "In our tests on 54 crystals with direct gaps over 1.2 eV, it missed the refractive index measured below the gap by 3% on average, while Abbe numbers were about a quarter too high, and absorption near the edge was often only half the measured."}, "notes": ["The onsets share the error of HSE06's gap. In our tests on 19 crystals other than halides to which it gave over 6 eV, HSE06 missed the measured gap, mostly an edge of absorption, by 0.65 eV on average, and was usually too narrow.", "The remaining notes are on the crystal's structure and ground state.", "The gap in r²SCAN is typically 20 to 30% too narrow, by our tests."], "values": {"refractive_index_at_long_wavelengths": 1.59, "electronic_permittivity": 2.52, "refractive_index_at_589_nm": 1.6, "refractive_index_at_589_nm_by_polarisation": {"at 27° from a": 1.58, "along b": 1.59, "at 49° from c": 1.62}, "birefringence_at_long_wavelengths": 0.035, "birefringence_at_589_nm": 0.036, "abbe_number": 88, "onset_of_direct_absorption_at_1_per_μm_eV": 8.02, "onset_above_band_gap_eV": 0.41, "onset_of_direct_absorption_at_10_per_μm_eV": 8.99, "direct_absorption_at_589_nm_per_μm": 0, "efficiency_of_an_ideal_solar_cell_0.5_μm_thick_by_direct_absorption_percent": 0.0}, "measured": ["Measured: refractive index 1.592 (colemanite, at 589 nm).", "Measured: refractive index 1.59 (colemanite, at 589 nm, single value).", "Measured: size of the birefringence 0.028 (colemanite, single crystal, at 589 nm, natural mineral, gamma minus alpha).", "Measured: size of the birefringence 0.028 (colemanite, single crystal, at 589 nm)."], "structure": {"cell": {"a": 6.054, "b": 11.251, "c": 8.78, "beta": 111.47}, "sites": [["Ca", "4e", 0.2332, 0.2058, 0.1335], ["H", "4e", 0.1785, 0.6058, 0.2983], ["H", "4e", 0.2077, 0.031, 0.5803], ["H", "4e", 0.2843, 0.527, 0.5175], ["H", "4e", 0.3627, 0.0781, 0.4144], ["H", "4e", 0.4823, 0.0305, 0.8206], ["B", "4e", 0.0077, 0.0533, 0.7229], ["B", "4e", 0.1858, 0.7105, 0.6682], ["B", "4e", 0.336, 0.6693, 0.9652], ["O", "4e", 0.0137, 0.1464, 0.8442], ["O", "4e", 0.0409, 0.5646, 0.3022], ["O", "4e", 0.1853, 0.7458, 0.0236], ["O", "4e", 0.2103, 0.081, 0.6728], ["O", "4e", 0.2203, 0.5553, 0.9142], ["O", "4e", 0.3585, 0.7321, 0.8175], ["O", "4e", 0.3795, 0.017, 0.1144], ["O", "4e", 0.4266, 0.1586, 0.4137]], "relaxed_in": "r²SCAN", "starting_structure": "a calculated one from the Materials Project"}, "ground_state": {"method": "r²SCAN", "program": "dft", "energy_above_hull_meV_per_atom": 3, "magnetic_order": "none"}, "notes_on_the_results": {"notes": ["Every transition is moved up by 1.23 eV, which makes the least direct gap 7.67 eV, as in HSE06. The band gap in HSE06 is 7.61 eV, and without phonons nothing is absorbed between the two.", "The transition across r²SCAN's least direct gap, at Γ, is forbidden or nearly so: its Kane energy 2|p|²/m is under 0.01 eV. The first transition at that point whose mean Kane energy is 1 eV or more lies 0.61 eV higher.", "Direct absorption that is under 1 per μm, but can still matter in a thick piece, begins at the least direct gap of 7.67 eV.", "Some polarisation reaches 1 per μm at 7.82 eV, and at 8.35 eV all of them do, a spread of 0.53 eV. The first polarisation lies at 27° from a and the last along b, 90° apart.", "Up to 15 eV, the mean ε₂, smoothed by 0.1 eV, has peaks of 2.4 at 10.5 eV, 2.3 at 11.7 eV and 2.2 at 12.4 eV."]}, "run_times": {"this_property": ["HSE06 single point with band energies (68 atoms, 12 k-points, bands at 7 k-points): 36 s on 16 vCPUs (AMD EPYC).", "r²SCAN single point with independent-particle optics (68 atoms, 40 k-points, 319 bands, k·p interpolation between the k-points): 85 s on 16 vCPUs (AMD EPYC).", "r²SCAN single point with independent-particle optics (68 atoms, 40 k-points, 1 k-point for the optics, 130 empty bands): 41 s on 16 vCPUs (AMD EPYC).", "Together these used 43 vCPU-minutes."]}}